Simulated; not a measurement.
{"formula": "KScGeSe3", "space_group": "P2_1/m", "property": "Bader charges", "method": {"name": "r²SCAN+rVV10, with Bader's analysis of the density", "program": "our DFT code", "known_error": "In our tests on over 100 crystals, our DFT code's and VASP's mean charges of an element differed by 0.01 e in the median, and by about 0.3 e at most, in perchlorates, where our DFT code's match a calculation with all the electrons."}, "notes": ["Sites are numbered by element in the order of the structure's list, and are given only where an element's atoms differ by 0.05 e or more.", "A Bader charge is not an oxidation state: in a salt it's usually smaller, and in an alloy it also counts how the atoms share the space.", "Our own script averages the atoms' charges, and gives any maximum of the density on a bond between two like atoms of a non-metal or metalloid to those atoms.", "The remaining notes are on the crystal's structure and ground state.", "The gap in r²SCAN+rVV10 is typically 20 to 30% too narrow, by our tests."], "structure": {"cell": {"a": 8.377, "b": 3.883, "c": 10.527, "beta": 109.78}, "sites": [["K", "2e", 0.2244, 0.25, 0.2716], ["Sc", "2e", 0.6302, 0.25, 0.1545], ["Ge", "2e", 0.1294, 0.25, 0.5571], ["Se", "2e", 0.123, 0.25, 0.7868], ["Se", "2e", 0.6047, 0.25, 0.8955], ["Se", "2e", 0.6579, 0.25, 0.4228]], "relaxed_in": "r²SCAN+rVV10", "starting_structure": "a calculated one from the Open Quantum Materials Database"}, "values": {"mean_charges_e": {"K": 0.82, "Sc": 1.8, "Ge": 0.56, "Se": -1.06}, "charges_of_unlike_sites_e": {"Se1": -1.04, "Se2": -1.26, "Se3": -0.89}, "mean_basin_volumes_Å3": {"K": 21.5, "Sc": 10.7, "Ge": 18.7, "Se": 35.4}}, "ground_state": {"method": "r²SCAN+rVV10", "program": "our DFT code", "energy_above_hull_meV_per_atom": 3, "magnetic_order": "none"}, "notes_on_the_results": {"notes": ["The basins leave out 2% of the cell, where the density is under 0.001 electrons per bohr³."]}, "run_times": {"this_property": ["Our DFT code, r²SCAN+rVV10 single point with Bader charges (12 atoms, 120 k-points): 19 s on 16 vCPUs (Intel Xeon)."]}}